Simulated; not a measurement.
{"formula": "CaY2Ge4O12", "space_group": "Cmme", "property": "lattice thermal conductivity", "of": {"temperature_K": 300}, "method": {"name": "the phonons' Boltzmann equation with three-phonon, four-phonon and isotope scattering, and wave-like tunnelling between branches, on forces from r²SCAN", "program": "The DFT code, phono3py 4.13 and FourPhonon 1.3, with our own scripts for the force constants", "known_error": "Our test against measurement left out runs that failed such a check."}, "notes": ["The crystal is taken as perfectly ordered, and any mixing of its elements on one kind of site, as in a solid solution, would usually lower the conductivity, and greatly if their masses differ widely.", "An element's sites are numbered in the order in which the structure lists them.", "Wavevectors q are in the reciprocal axes of the conventional cell.", "The remaining notes are on the crystal's structure and ground state.", "The gap in r²SCAN is typically 20 to 30% too narrow, by our tests."], "caution": "Some of these results are doubtful; see the notes after them.", "structure": {"cell": {"a": 14.159, "b": 14.182, "c": 5.071}, "sites": [["Ca", "4c", 0, 0, 0], ["Y", "4a", 0.25, 0, 0], ["Y", "4e", 0.25, 0.25, 0], ["Ge", "16o", 0.1141, 0.1356, 0.4959], ["O", "8m", 0, 0.1304, 0.6478], ["O", "8n", 0.126, 0.25, 0.336], ["O", "16o", 0.1224, 0.0546, 0.2465], ["O", "16o", 0.1927, 0.1347, 0.7572]], "relaxed_in": "r²SCAN", "starting_structure": "a calculated one from the Materials Project"}, "values": {"conductivity_W_per_m_K": null}, "ground_state": {"method": "r²SCAN", "program": "dft", "energy_above_hull_meV_per_atom": 14, "magnetic_order": "none"}, "notes_on_the_results": {"notes": ["The conductivity isn't settled, since the mesh of phonons is too coarse for it.", "The solution itself came to 3.10 W/(m K), as a mean over directions. That and the figures below may be far off, and count as no values. The force constants were fitted to the forces in 38 randomly displaced supercells, with Born charges found by perturbation theory with r²SCAN.", "By direction, the solution came to 3.05 W/(m K) along a, 2.72 along b and 3.51 along c.", "The heat capacity is 2.29 MJ/(m³ K). In displacements as large as classical thermal motion's, the cubic forces are 15% of the harmonic ones. The strongest bonds set that figure, which says little of a loosely held atom. Over all the modes, most of which carry little heat, the phonons' widths are on average 2.3% of their frequencies. Four-phonon collisions make 6% of the scattering of those that carry the heat.", "Half of the heat is carried by phonons below 55 cm⁻¹, and nine tenths below 246, in a spectrum that reaches 898 and whose widest gap runs from 578 to 695. Half is carried by free paths of over 25 nm, in modes that hold 0.47% of the heat capacity. Half is carried by phonons that are faster than 3.0 km/s, and half by those that live longer than 8.8 ps. These medians follow whichever modes still carry the heat, so more scattering can raise them.", "By frequency, in steps of 50 cm⁻¹ from zero, the shares of the heat are 37, 34, 9, 6, 5, 3, 2 and 1%, with 5% above 400. By branch, counted from the lowest at each wavevector, the first 6 carry 27, 18, 18, 3, 2 and 1%, and the other 108 together 31%.", "These are the 8 modes with the largest shares of the heat on this mesh of 126 wavevectors, each with its number of equivalent wavevectors, its frequency, speed and lifetime, and their joint share: branch 1 at q = (1/3, 0, 0), ×2, 24 cm⁻¹, 3.0 km/s, 84 ps, 6.8%; branch 1 at q = (0, 1/3, 0), ×2, 24 cm⁻¹, 3.0 km/s, 79 ps, 6.2%; branch 3 at q = (1/3, 0, 0), ×2, 53 cm⁻¹, 6.2 km/s, 16 ps, 5.5%; branch 3 at q = (0, 1/3, 0), ×2, 51 cm⁻¹, 6.1 km/s, 13 ps, 4.2%; branch 3 at q = (0, 0, 1/7), ×2, 60 cm⁻¹, 5.8 km/s, 11 ps, 4.0%; branch 2 at q = (1/3, 0, 0), ×2, 31 cm⁻¹, 3.8 km/s, 22 ps, 2.9%; branch 2 at q = (0, 0, 1/7), ×2, 37 cm⁻¹, 3.8 km/s, 16 ps, 2.7%; branch 1 at q = (0, 1/3, 1/7), ×4, 41 cm⁻¹, 3.0 km/s, 16 ps, 2.6%. The modes nearest Γ also stand for the longer waves that the mesh misses, so their shares, and those of the lowest frequencies, depend on the mesh.", "It would be 6% higher without four-phonon scattering, the same with one isotope of each element, and the same by relaxation times. Tunnelling between modes gives 20% of it, or 0.62 W/(m K), which is left out of the shares of the heat above. Our own correction for the longest sound waves, which phono3py's mesh samples poorly, gives 16% of the conductivity. In grains of 100 nm, whose walls scatter every phonon, it is 2.36 W/(m K), or 76% as much. That includes 0.62 W/(m K) of tunnelling, which was calculated again with the walls' scattering added to the modes' widths. Of the heat in those grains, tunnelling aside, half is carried below 79 cm⁻¹ and nine tenths below 295, and the lowest three branches carry 49%. With tunnelling, the conductivity within such a grain is 2.13 W/(m K) along a, 1.99 along b and 2.96 along c. Tunnelling isn't calculated again for the mean values without four-phonon scattering and with one isotope of each element, but is held at 0.62 W/(m K).", "By the fitted force constants, the lowest optical mode at Γ is 65 cm⁻¹, with 58% of its kinetic energy on Y (54% on Y2), 19% on Ca and 15% on O; and the lowest mode of the waves that double the cell, at q = (0, 0, 1/2), is 44 cm⁻¹, with 41% of its kinetic energy on Y (41% on Y2), 27% on Ge, 17% on Ca and 15% on O. A mode can be low because its atoms are heavy, so these shares needn't show which atom is held most loosely.", "A separate calculation of its harmonic spectrum, by frozen waves, found no imaginary mode at its own wavevectors."]}, "run_times": {"this_property": ["Drawing of randomly displaced supercells: 3 s on 4 vCPUs (AMD EPYC).", "r²SCAN single point, 42 runs: from 11 s (190 atoms, 1 k-point) to 43 s (190 atoms, 4 k-points) on 16 vCPUs (AMD EPYC), summing to 17 min.", "r²SCAN DFPT permittivity and Born charges with their ground state (38 atoms, 24 k-points, further k-points of its own for the field's response): 33 s on 16 vCPUs (AMD EPYC).", "phono3py and FourPhonon, phonon Boltzmann transport with three-phonon scattering and randomly sampled four-phonon processes, after a fit of force constants to given forces (38 atoms, 126 three-phonon q-points): 7.5 min on 16 vCPUs (AMD EPYC).", "Together these used 6.6 vCPU-hours."]}}